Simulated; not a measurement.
{"material": "amorphous W₇₀Mo₃₀", "family": "amorphous metals", "design": {"base": "W", "second": "Mo", "second_percent": 30, "third": null, "third_percent": 0, "fourth": null, "fourth_percent": 0}, "nominal_atomic_percent": {"Mo": 30.0, "W": 70.0}, "method": "One cell of this glass, which learned potentials quenched from the melt and DFT then relaxed. One cell's values scatter about the glass's. So fast a quench leaves more disorder than a real glass has, and the composition may really crystallise or unmix. VASP then calculated the cells in r²SCAN at one k-point, without spin. A cell counts as relaxed if no force is over 0.15 eV/Å. For the moduli, our DFT code relaxed the atoms of this cell further, to a tolerance of 0.01 eV/Å, in r²SCAN at one k-point, at VASP's volume and with spin treated as in VASP. No atom moved by more than 0.02 Å. Our DFT code then relaxed the atoms again under each of six strains, at ±1%. A cell gives no moduli if an atom then moves by over 0.15 Å. One k-point is coarse for a metal, so a finer mesh could move the moduli either way. The moduli are Voigt's averages, an upper bound. Neighbours are counted within the mean of their solid-angle shells, and their means are over the atoms. The mean bond length averages each kind of bond's median. The formation energy is from the elements' crystals and molecules, whose runs had their own cutoff and k-meshes, with no correction.", "check_against_measurements": {"summary": "Against measurements on amorphous metals, this method's mean error, and its root-mean-square error in a change, were: density 3% high and 9% (31 cases); Young's modulus 9% low and 17% (58 cases, and 2 with no value). Over amorphous materials of all sorts, they were 1% high and 2% for 50 bond lengths, and 1% high and 13% for 53 coordination numbers. No formation energy or thermal conductivity was compared. Magnetisations were compared almost only for alloys rich in Fe, Co and Ni. The spins start parallel, so a dilute alloy can keep a moment here and really be no ferromagnet, as Co₄₅Y₅₅ did, with 0.12 T. Moduli for which DFT relaxed the atoms under strain, as here, weren't compared with measurements. In those that were, a learned potential proposed how the atoms shift, which relaxes them less fully, and so gives stiffer values. So this record's method is probably further below measured moduli, on average, than that comparison shows.", "properties": {"density": {"bar": "missed, with an error in a change of 9%, against a bar of 5.5% and 80% for predicting no change", "least_change_taken_as_resolved": "10%"}, "Young's modulus": {"bar": "unchecked", "least_change_taken_as_resolved": "22%"}}}, "atoms_in_the_cell": {"Mo": 30, "W": 70}, "density_g_per_cm3": 15.991, "youngs_modulus_gpa": 195.401, "mean_coordination": 13.04, "mean_bond_length_angstrom": 2.896, "formation_energy_ev_per_atom": 0.376, "bulk_modulus_gpa": 270.434, "shear_modulus_gpa": 70.819, "failures": [], "structure_from_the_learned_potential": {"cubic_cell_side_angstrom": 11.773, "positions_angstrom": {"Mo": [[11.628, 3.634, 10.199], [0.387, 10.667, 6.646], [4.598, 6.736, 10.865], [1.008, 4.972, 5.007], [10.832, 3.433, 1.146], [5.751, 1.812, 6.617], [9.691, 9.085, 2.549], [2.888, 7.169, 4.473], [3.96, 4.92, 3.596], [7.121, 10.184, 3.757], [7.035, 8.245, 2.218], [5.133, 10.565, 6.182], [7.265, 5.469, 3.272], [11.384, 7.912, 0.055], [3.079, 0.524, 6.627], [1.589, 3.529, 2.744], [1.724, 2.732, 0.183], [1.203, 7.547, 6.717], [3.41, 9.503, 10.137], [5.037, 5.89, 8.393], [4.425, 7.866, 6.442], [8.886, 8.282, 11.725], [9.696, 10.088, 5.053], [9.367, 1.415, 1.006], [2.409, 9.864, 5.034], [7.343, 6.49, 9.852], [10.591, 10.316, 9.73], [9.882, 7.457, 9.284], [4.496, 9.268, 3.537], [7.578, 0.397, 5.351]], "W": [[5.545, 8.766, 8.668], [4.254, 2.266, 11.016], [8.176, 4.719, 5.732], [1.368, 11.346, 9.121], [6.82, 11.444, 8.062], [3.036, 5.196, 6.621], [10.584, 3.497, 6.113], [8.725, 0.34, 10.103], [2.724, 4.692, 9.95], [8.495, 2.077, 7.432], [7.022, 6.176, 0.636], [1.201, 2.286, 6.476], [1.157, 10.113, 0.023], [10.457, 10.69, 0.636], [10.979, 1.677, 8.403], [6.964, 4.195, 8.135], [6.236, 8.692, 11.461], [9.479, 0.006, 3.112], [5.527, 4.93, 5.894], [0.583, 5.263, 0.349], [2.853, 7.142, 8.747], [3.91, 9.226, 0.801], [0.823, 4.414, 7.836], [7.449, 9.333, 6.403], [5.845, 4.263, 10.645], [9.642, 4.656, 8.48], [9.681, 6.501, 1.886], [3.826, 1.882, 2.153], [8.247, 3.849, 1.412], [5.388, 11.187, 1.558], [4.138, 3.182, 8.108], [0.268, 6.211, 9.556], [3.491, 2.865, 5.094], [5.849, 11.193, 10.667], [2.147, 7.328, 11.614], [0.62, 0.839, 1.678], [2.76, 11.113, 2.411], [1.778, 0.848, 4.33], [6.755, 1.703, 0.167], [8.932, 2.938, 10.428], [7.869, 10.766, 0.825], [3.277, 4.744, 0.853], [6.42, 1.904, 9.372], [1.333, 6.225, 2.578], [0.76, 8.753, 9.24], [1.735, 8.69, 2.41], [10.41, 4.993, 3.787], [11.646, 7.888, 4.492], [7.667, 6.865, 7.31], [2.873, 0.198, 11.499], [10.572, 6.167, 6.518], [0.113, 10.688, 3.544], [11.523, 1.045, 10.94], [6.145, 7.342, 4.627], [5.622, 3.851, 1.558], [10.169, 8.697, 7.115], [6.086, 3.008, 4.157], [10.542, 0.827, 5.622], [4.227, 0.178, 8.807], [9.381, 11.237, 7.479], [1.987, 2.051, 9.281], [9.632, 5.498, 11.173], [4.443, 6.891, 1.99], [8.88, 7.486, 4.571], [6.997, 1.121, 2.648], [4.696, 0.384, 4.2], [8.747, 2.648, 4.1], [2.902, 9.682, 7.636], [8.06, 9.387, 9.292], [11.354, 2.251, 3.702]]}}, "structure_relaxed_by_dft": {"cubic_cell_side_angstrom": 11.781, "positions_angstrom": {"Mo": [[11.645, 3.609, 10.223], [0.372, 10.641, 6.635], [4.585, 6.736, 10.903], [1.011, 4.971, 5.024], [10.833, 3.402, 1.198], [5.812, 1.918, 6.63], [9.682, 9.08, 2.568], [2.884, 7.209, 4.445], [3.99, 4.958, 3.583], [7.139, 10.197, 3.798], [7.054, 8.259, 2.237], [5.138, 10.605, 6.129], [7.272, 5.512, 3.272], [11.366, 7.9, 0.019], [3.071, 0.54, 6.596], [1.61, 3.519, 2.781], [1.693, 2.741, 0.199], [1.219, 7.562, 6.66], [3.46, 9.539, 10.111], [5.017, 5.883, 8.407], [4.46, 7.882, 6.464], [8.9, 8.282, 11.719], [9.722, 10.097, 5.037], [9.348, 1.396, 0.962], [2.387, 9.924, 5.033], [7.365, 6.486, 9.833], [10.629, 10.274, 9.731], [9.864, 7.386, 9.277], [4.457, 9.274, 3.57], [7.558, 0.385, 5.373]], "W": [[5.6, 8.706, 8.716], [4.209, 2.351, 11.02], [8.194, 4.688, 5.707], [1.364, 11.301, 9.135], [6.774, 11.456, 8.077], [3.018, 5.224, 6.632], [10.586, 3.449, 6.104], [8.709, 0.326, 10.122], [2.715, 4.685, 10.0], [8.493, 2.053, 7.447], [7.073, 6.176, 0.633], [1.171, 2.284, 6.526], [1.189, 10.108, 11.73], [10.467, 10.645, 0.614], [10.942, 1.665, 8.436], [7.005, 4.212, 8.157], [6.259, 8.668, 11.489], [9.523, 0.014, 3.07], [5.538, 4.934, 5.918], [0.54, 5.254, 0.386], [2.862, 7.17, 8.77], [3.897, 9.214, 0.793], [0.788, 4.401, 7.848], [7.458, 9.347, 6.396], [5.844, 4.287, 10.652], [9.667, 4.614, 8.474], [9.704, 6.517, 1.884], [3.885, 1.864, 2.093], [8.256, 3.857, 1.413], [5.392, 11.159, 1.585], [4.133, 3.191, 8.106], [0.305, 6.197, 9.594], [3.494, 2.899, 5.089], [5.835, 11.222, 10.674], [2.136, 7.344, 11.625], [0.606, 0.826, 1.643], [2.771, 11.133, 2.387], [1.811, 0.897, 4.289], [6.719, 1.688, 0.209], [8.937, 2.909, 10.434], [7.868, 10.745, 0.811], [3.25, 4.785, 0.88], [6.42, 1.936, 9.419], [1.306, 6.222, 2.605], [0.775, 8.725, 9.2], [1.679, 8.714, 2.378], [10.44, 5.032, 3.813], [11.634, 7.855, 4.43], [7.625, 6.865, 7.3], [2.841, 0.256, 11.515], [10.575, 6.166, 6.512], [0.137, 10.699, 3.592], [11.538, 1.013, 10.931], [6.169, 7.344, 4.667], [5.628, 3.904, 1.547], [10.114, 8.673, 7.138], [6.104, 3.004, 4.147], [10.488, 0.811, 5.609], [4.205, 0.238, 8.805], [9.365, 11.228, 7.487], [1.963, 2.042, 9.234], [9.616, 5.461, 11.195], [4.531, 6.905, 2.025], [8.888, 7.469, 4.61], [7.02, 1.074, 2.665], [4.702, 0.427, 4.199], [8.79, 2.684, 3.987], [2.945, 9.706, 7.631], [8.089, 9.451, 9.373], [11.393, 2.248, 3.727]]}}, "run_times": ["tight r²SCAN relaxation in our DFT code, 4 runs (100 atoms): 30 to 120 s each on 16 vCPUs (AMD EPYC).", "r²SCAN relaxations in our DFT code at a strain of each sign, 22 runs (100 atoms): 61 to 197 s each on 16 vCPUs (AMD EPYC)."]}